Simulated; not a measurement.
{"formula": "MnPS", "space_group": "Pmn2_1", "property": "orbital make-up of the electronic states", "method": {"name": "r²SCAN, with Löwdin's projections of the states", "program": "our DFT code", "known_error": "In our tests on 61 crystals, our DFT code and VASP agreed within 0.05 eV on a centre and 1 point on a share nine times in ten, but another choice of orbitals often changes a share by 10 to 60% of itself, and typically moves a centre by 0.1 eV, or by 0.3 for an early metal's d and 0.7 for a metal's p."}, "notes": ["Our DFT code projects the states on free atoms' orbitals, made orthogonal by Löwdin's method, and our own script averages over energy, so counts and shares are approximate.", "A shell's centre is the mean energy of the middle 80% of its filled states, over all its element's atoms, and its marks are the means around their 10% and 90% points. Its count includes its share of the bonds, so a formally empty shell has one too.", "Energies are from the Fermi level, and states are counted down to −12 eV, or −17 for P 3p and S 3p. A shell may have gaps between its marks, so its centre is a mean and needn't be a level. Weight in a distant band can pull a mark far out, and the centre too.", "Densities of states are of both spins, and are converged to about 5%, except beside narrow peaks and in dips. Those at the Fermi level are averaged over about 0.1 eV, so beside a steep edge they take in its tail.", "The rest of the states lies in shells that aren't named, such as most elements' outer s, or in no orbital, as between the atoms. Most metals' empty p shells aren't projected on, so their neighbours' counts and shares take in part of that weight.", "The remaining notes are on the crystal's structure and ground state.", "r²SCAN can give a metal moments that are too large, or that the real one lacks, and can choose the wrong order.", "r²SCAN's large moments on Mn made several metals' volumes over 5% too large in our tests."], "caution": "The crystal's structure or ground state is in some doubt; see the notes after the results.", "values": {"filled_shells": {"Mn 3d": {"electrons_per_atom": 5.4, "centre_eV": -3.73, "lower_mark_eV": -5.5, "upper_mark_eV": -1.7}, "P 3p": {"electrons_per_atom": 3.6, "centre_eV": -4.05, "lower_mark_eV": -8.1, "upper_mark_eV": -1.4}, "S 3p": {"electrons_per_atom": 4.6, "centre_eV": -4.78, "lower_mark_eV": -7.9, "upper_mark_eV": -2.0}}, "states_at_the_fermi_level_per_eV_per_atom": 0.33, "mean_states_per_eV_per_atom_in_ranges_from_the_fermi_level": {"−1.5 to 0 eV": 0.28, "−0.3 to 0 eV": 0.23, "0 to 0.3 eV": 0.49, "0 to 1.5 eV": 0.72}, "shares_at_the_fermi_level_percent": {"P 3p": 41, "Mn 3d": 38, "S 3p": 11, "the rest": 11}, "states_at_the_fermi_level_per_eV_per_atom_of_its_element": {"Mn 3d": 0.38, "P 3p": 0.4, "S 3p": 0.1}}, "structure": {"cell": {"a": 3.598, "b": 4.841, "c": 5.994}, "sites": [["Mn", "2a", 0, 0.2552, 0], ["P", "2a", 0, 0.4274, 0.3893], ["S", "2a", 0, 0.0785, 0.6069]], "relaxed_in": "r²SCAN", "starting_structure": "a calculated one from the Alexandria database"}, "ground_state": {"method": "r²SCAN", "program": "our DFT code", "energy_above_hull_meV_per_atom": 210, "magnetic_order": "antiferromagnetic", "kind_of_order_is_decided_in_this_method": false}, "notes_on_the_results": {"notes": ["Within 1.5 eV of the Fermi level the density of states, per eV and atom and averaged over about 0.1 eV, is highest (1.24) at +1.05 eV. It stays above half of that from +0.73 to +1.48 eV. Within 1.5 eV of the Fermi level it is lowest (0.13) at −0.35 eV.", "The remaining notes are on the crystal's structure and ground state.", "The crystal's relaxation moved far from the starting structure.", "The magnetic order is undecided, since the lowest states are too close to rank with confidence."]}, "run_times": {"this_property": ["Our DFT code, r²SCAN single point with density of states (12 atoms, 240 k-points, 1,386-point k-mesh for the density of states, spin-polarised): 70 s on 16 vCPUs (Intel Xeon)."]}}